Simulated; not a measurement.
{"formula": "BaCuAuSn2", "space_group": "I-4m2", "property": "orbital make-up of the electronic states", "method": {"name": "r²SCAN, with Löwdin's projections of the states", "program": "our DFT code", "known_error": "In our tests on 61 crystals, our DFT code and VASP agreed within 0.05 eV on a centre and 1 point on a share nine times in ten, but another choice of orbitals often changes a share by 10 to 60% of itself, and typically moves a centre by 0.1 eV, or by 0.3 for an early metal's d and 0.7 for a metal's p."}, "notes": ["Our DFT code projects the states on free atoms' orbitals, made orthogonal by Löwdin's method, and our own script averages over energy, so counts and shares are approximate.", "A shell's centre is the mean energy of the middle 80% of its filled states, over all its element's atoms, and its marks are the means around their 10% and 90% points. Its count includes its share of the bonds, so a formally empty shell has one too.", "Energies are from the Fermi level, and states are counted down to −12 eV, or −17 for Ba 5p, Sn 5s and Sn 5p. A shell may have gaps between its marks, so its centre is a mean and needn't be a level. Weight in a distant band can pull a mark far out, and the centre too.", "Densities of states are of both spins, and are converged to about 5%, except beside narrow peaks and in dips. Those at the Fermi level are averaged over about 0.1 eV, so beside a steep edge they take in its tail.", "The rest of the states lies in shells that aren't named, such as most elements' outer s, or in no orbital, as between the atoms. Most metals' empty p shells aren't projected on, so their neighbours' counts and shares take in part of that weight.", "The empty d shell of Ba is projected on for the shares, and not for the counts.", "The d shell of Ba is wide enough to take in part of the neighbours' states, so its weight at the Fermi level can be too high.", "These states are calculated without spin–orbit coupling, which would split Au 5d, Ba 5p and Sn 5p."], "structure": {"cell": {"a": 4.764, "c": 11.211}, "sites": [["Ba", "2a", 0, 0, 0], ["Cu", "2c", 0, 0.5, 0.25], ["Au", "2d", 0, 0.5, 0.75], ["Sn", "4e", 0, 0, 0.3675]], "relaxed_in": "r²SCAN", "starting_structure": "a calculated one from the Alexandria database"}, "values": {"filled_shells": {"Ba 5p": {"electrons_per_atom": 6.0, "centre_eV": -13.59, "lower_mark_eV": -13.7, "upper_mark_eV": -13.1}, "Cu 3d": {"electrons_per_atom": 9.8, "centre_eV": -2.83, "lower_mark_eV": -3.2, "upper_mark_eV": -2.1}, "Au 5d": {"electrons_per_atom": 9.7, "centre_eV": -4.92, "lower_mark_eV": -5.7, "upper_mark_eV": -3.5}, "Sn 5s": {"electrons_per_atom": 1.6, "centre_eV": -7.36, "lower_mark_eV": -9.1, "upper_mark_eV": -2.2}, "Sn 5p": {"electrons_per_atom": 3.3, "centre_eV": -2.6, "lower_mark_eV": -6.1, "upper_mark_eV": -0.5}}, "states_at_the_fermi_level_per_eV_per_atom": 0.36, "mean_states_per_eV_per_atom_in_ranges_from_the_fermi_level": {"−1.5 to 0 eV": 0.52, "−0.3 to 0 eV": 0.39, "0 to 0.3 eV": 0.38, "0 to 1.5 eV": 0.28}, "shares_at_the_fermi_level_percent": {"Sn 5p": 49, "Ba 5d": 24, "Cu 3d": 6, "Au 5d": 5, "Sn 5s": 5, "the rest": 10}, "states_at_the_fermi_level_per_eV_per_atom_of_its_element": {"Ba 5d": 0.43, "Cu 3d": 0.11, "Au 5d": 0.094, "Sn 5s": 0.045, "Sn 5p": 0.45}}, "ground_state": {"method": "r²SCAN", "program": "our DFT code", "energy_above_hull_meV_per_atom": 65, "magnetic_order": "none"}, "notes_on_the_results": {"notes": ["Within 1.5 eV of the Fermi level the density of states, per eV and atom and averaged over about 0.1 eV, is highest (0.68) at −1.00 eV. Within 1.5 eV of the Fermi level it is lowest (0.16) at +1.45 eV."]}, "run_times": {"this_property": ["Our DFT code, r²SCAN single point with density of states, 2 runs (5 atoms, 8×8×8 k-mesh, 15×15×15 k-mesh for the density of states): 67 to 79 s each on 4 vCPUs (AMD EPYC).", "Of these, the runs added for the analysis of the shells (methods run: r²SCAN) used 5.3 vCPU-minutes.", "Of these, the runs added for the analysis of the Fermi level (methods run: r²SCAN) used 4.5 vCPU-minutes.", "A calculation may also rest on runs that weren't added for it."]}}